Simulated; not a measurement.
{"formula": "K2TlPaF8", "space_group": "I-4m2", "property": "band gap", "method": {"name": "HSE06, without phonons or spin–orbit coupling, but for the values that name the coupling", "program": "dft", "known_error": "In our three tests on gaps that end in an empty f level, HSE06 without spin–orbit coupling lay 0 to 1.1 eV above the measured optical gap."}, "notes": ["The change that spin–orbit coupling makes to the gap is from HSE06 made self-consistent with it.", "In our tests on five halides of Tl or Pb, HSE06's gap with the coupling was 0.4 to 1.0 eV narrower than the measured one.", "Coordinates of k are in the reciprocal axes of the conventional cell.", "The remaining notes are on the crystal's structure and ground state.", "Few compounds of Pa have been made, so a missing competing phase is likelier than usual."], "structure": {"cell": {"a": 5.959, "c": 12.144}, "sites": [["K", "2a", 0, 0, 0], ["K", "2c", 0, 0.5, 0.25], ["Tl", "2b", 0, 0, 0.5], ["Pa", "2d", 0, 0.5, 0.75], ["F", "16j", 0.2123, 0.2824, 0.8553]], "relaxed_in": "r²SCAN", "starting_structure": "a calculated one from the Alexandria database"}, "values": {"band_gap_eV": 4.5, "gap_type": "indirect", "valence_top_at": "zone-boundary point k = (0.5, 0.5, 0.5)", "conduction_bottom_at": "zone-boundary point k = (0, 0, 1)", "least_direct_gap_eV": 4.54, "least_direct_gap_at": "zone-boundary point k = (0.5, 0.5, 0.5)", "band_gap_with_spin_orbit_eV": 4.3, "least_direct_gap_with_spin_orbit_eV": 4.33}, "ground_state": {"method": "r²SCAN", "program": "dft", "energy_above_hull_meV_per_atom": 6, "band_gap_eV": 3.45, "band_gap_with_spin_orbit_eV": 3.21, "magnetic_order": "none"}, "run_times": {"this_property": ["HSE06 single point with band energies, 2 runs (12 atoms): 33 s (16 k-points, bands at 3 k-points) and 64 s (32 k-points, bands at 2 k-points) on 16 vCPUs (Intel Xeon).", "HSE06+SOC single point with band energies (12 atoms, 16 k-points, bands at 3 k-points): 3.0 min on 16 vCPUs (Intel Xeon).", "Together these used 75 vCPU-minutes."]}}